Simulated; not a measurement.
{"formula": "LaNi4Pt", "space_group": "Cmmm", "property": "magnetic ground state among collinear orders", "method": {"name": "r²SCAN", "program": "dft", "known_error": "On metals of V to Ni other than oxides and halides in our tests, it told rightly whether a magnet has a net moment or is an antiferromagnet in 82 of 96, made strong magnets' net moments 14% too large on average, and gave moments to 13 of 22 that have no magnetic order. Its competing phases and elements may have used any of our builds. Put on one zero, their energies agreed within 0.13 meV per atom in nine of ten, but about one magnetic run in fifty ended in another state."}, "notes": ["The moments are spins alone, and a site's is that within a sphere whose radius is about 0.4 of its atom's shortest bond.", "A label such as Ni1 counts that element's sites, in the structure's order.", "The values with spin–orbit coupling rest on a further run, with no atom moved and the spins started along c. All the others leave it out.", "Moments that are too large can reverse the polarisation's sign, as they do in iron.", "In our tests r²SCAN made most magnetic metals' net moments too large, a few by over half. A weak moment can be several times too large, and even a large one may not be real."], "caution": "Some of these results are doubtful; see the notes after them.", "values": {"magnetic_order": "ferromagnetic", "kind_of_order_is_decided_in_this_method": true, "net_moment_μB_per_formula_unit": 1.74, "magnetisation_T": 0.23, "site_moments_μB": {"La": -0.07, "Ni1": 0.56, "Ni2": 0.46, "Pt": 0.13}, "spin_polarisation_at_fermi_level_percent": -54, "with_spin_orbit": {"sizes_of_spin_moments_μB": {"Ni": {"from": 0.47, "to": 0.57}}, "net_spin_moment_μB_per_formula_unit": 1.78}, "without_it_on_the_same_k_points": {"sizes_of_spin_moments_μB": {"Ni": {"from": 0.47, "to": 0.57}}, "net_spin_moment_μB_per_formula_unit": 1.79}, "list_of_orders": [{"order": "parallel spins", "energy_meV_per_magnetic_atom": 0}, {"order": "spins opposed in all of the Ni2–Ni2 pairs at 3.34 Å, none of the Ni1–Ni1 pairs at 4.00 Å and all at 4.55 Å (0.4 μB on Ni)", "energy_meV_per_magnetic_atom": 25}, {"order": "spins opposed in all of the Ni1–Ni1 pairs at 4.00 Å and all at 4.55 Å (0.4 μB on only half of the Ni)", "energy_meV_per_magnetic_atom": 29}]}, "structure": {"cell": {"a": 4.904, "b": 9.097, "c": 4.004}, "sites": [["La", "2a", 0, 0, 0], ["Ni", "4f", 0.25, 0.25, 0.5], ["Ni", "4i", 0, 0.3163, 0], ["Pt", "2c", 0.5, 0, 0.5]], "relaxed_in": "r²SCAN", "starting_structure": "a calculated one from the Materials Project"}, "ground_state": {"method": "r²SCAN", "program": "dft", "energy_above_hull_meV_per_atom": 0}, "notes_on_the_results": {"notes": ["By their coarse meshes of k-points, the list's energies can be several meV off.", "The polarisation is averaged over about 0.1 eV, and is negative since it favours the minority spin.", "This is the lowest state found from 16 collinear starts. The list's distances and energies, per Ni, are from rougher runs with fewer k-points, on the structure relaxed from parallel spins. With the two compared states relaxed and with the full k-points, the best other state lies 25 meV per Ni higher. The list leaves out further states, from +30 up."]}}